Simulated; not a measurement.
{"formula": "NaPbIn2Br5", "space_group": "Cmc2_1", "property": "relaxed structure and formation energy", "method": {"name": "r²SCAN+rVV10", "program": "dft"}, "notes": ["The values with spin–orbit coupling rest on a further run, with no atom moved. All the others leave it out. In our tests on four compounds of Pb, formation energies lay 0.12 eV per atom below measured enthalpies on average without the coupling, and 0.03 below with it.", "The hull is built from a list of measured and predicted phases of these elements, in the same method. Most of those were relaxed by a learned potential and then loosely by DFT, which in a few left the potential's cell as it was.", "Without spin–orbit coupling, which lowers free atoms of Tl, Pb, Bi and Po, the cohesive energy is too high.", "A label such as In1 counts that element's sites, in the structure's order.", "The formation energy is relative to bcc Na, fcc Pb, fcc In and solid Br₂.", "Our list of phases has no other structure of this formula, so none was compared.", "Without spin–orbit coupling, the gap in r²SCAN+rVV10 of a halide of Tl or Pb is typically about 10% too narrow.", "With spin–orbit coupling a gap in r²SCAN+rVV10 is usually too narrow, so it needn't be nearer the real one than the gap without."], "caution": "Some of these results are doubtful; see the notes after them.", "structure": {"cell": {"a": 4.429, "b": 19.159, "c": 13.739}, "sites": [["Na", "4a", 0, 0.0327, 0], ["Pb", "4a", 0, 0.278, 0.4552], ["In", "4a", 0, 0.3728, 0.1682], ["In", "4a", 0, 0.3999, 0.7734], ["Br", "4a", 0, 0.0169, 0.6894], ["Br", "4a", 0, 0.1156, 0.4423], ["Br", "4a", 0, 0.1775, 0.0957], ["Br", "4a", 0, 0.2297, 0.804], ["Br", "4a", 0, 0.4252, 0.3928]], "relaxed_in": "r²SCAN+rVV10", "before_relaxation": {"source": "a calculated one from the Alexandria database", "space_group": "Cmc2_1", "cell": {"a": 4.486, "b": 19.032, "c": 14.973}, "sites": [["Na", "4a", 0, 0.0422, 0], ["Pb", "4a", 0, 0.2756, 0.418], ["In", "4a", 0, 0.3728, 0.1525], ["In", "4a", 0, 0.4152, 0.7916], ["Br", "4a", 0, 0.0047, 0.6791], ["Br", "4a", 0, 0.1167, 0.4558], ["Br", "4a", 0, 0.197, 0.0512], ["Br", "4a", 0, 0.2312, 0.7744], ["Br", "4a", 0, 0.4332, 0.3867]]}}, "values": {"formation_energy_eV_per_atom": -1.034, "energy_above_hull_meV_per_atom": 51, "cohesive_energy_eV_per_atom": 2.92, "band_gap_eV": 2.14, "gap_is_direct": false, "least_direct_gap_eV": 2.19, "density_g_per_cm3": 4.9, "volume_Å3_per_atom": 32.39, "magnetic_order": "none", "formation_energy_with_spin_orbit_eV_per_atom": -0.998, "band_gap_with_spin_orbit_eV": 1.73, "least_direct_gap_with_spin_orbit_eV": 1.84, "dimensions_of_bonding": 3, "is_polar": true, "nearest_neighbours_Å": {"Na–Br": 2.77, "Pb–Br": 2.95, "In–Br": 3.07}, "neighbours": {"Na": "5 Br at 2.77 to 3.07 Å [distorted NaBr₅ trigonal bipyramid]", "Pb": "6 Br at 2.95 to 3.12 Å [PbBr₆ octahedron, angles 81 to 108°]", "In1": "5 Br (2 at 3.07, 1 at 3.24 and 2 at 3.50 Å) [3 more Br at 3.82 to 3.87 Å]", "In2": "8 Br at 3.22 to 3.73 Å", "Br1": "1 Na at 2.77 Å and 4 In (2 at 3.07 and 2 at 3.36 Å)", "Br2": "1 Na at 2.95 Å, 1 Pb at 3.12 Å and 2 In at 3.22 Å", "Br3": "2 Pb at 3.06 Å, 1 Na at 3.07 Å and 2 In at 3.62 Å", "Br4": "2 Pb at 3.04 Å and 3 In (1 at 3.29 and 2 at 3.50 Å)", "Br5": "2 Na at 2.78 Å, 1 Pb at 2.95 Å and 2 In at 3.24 and 3.73 Å"}, "lowest_mixture_of_other_formulas": [{"formula": "Pb2InBr5", "space_group": "P2_1/c", "share_of_atoms": 0.444, "formation_energy_eV_per_atom": -0.985, "structure_is_by_analogy": true}, {"formula": "InBr", "space_group": "Cmcm", "share_of_atoms": 0.333, "formation_energy_eV_per_atom": -0.741, "structure_is_from": "the Materials Project"}, {"formula": "NaBr", "space_group": "Fm-3m", "share_of_atoms": 0.222, "formation_energy_eV_per_atom": -1.8, "structure_is_from": "the Materials Project"}], "energy_above_that_mixture_meV_per_atom": 51}, "notes_on_the_results": {"notes": ["DFT reaches this structure both by itself and after a learned potential has taken the relaxation's first steps. No distortion of lower symmetry was looked for, except any that an order of spins or orbitals brings, so the crystal may be unstable against one.", "The crystal's relaxation moved far from the starting structure.", "Through its 5 Br, Na shares edges with 2 Pb and 4 In, and corners with 2 Na (Na–Br–Na 106°), 1 Pb and 4 In. Through its 6 Br, Pb shares a face with 1 In, edges with 2 Na, 2 Pb and 3 In, and corners with 1 Na and 5 In. Through its 5 Br, In1 shares faces with 1 Pb and 1 In, edges with 2 In, and corners with 4 Na, 2 Pb and 4 In (In–Br–In 119 to 165°). Through its 8 Br, In2 shares faces with 3 In, edges with 4 Na and 3 Pb, and corners with 3 Pb and 4 In.", "No moments survive from a start with parallel spins.", "The band gap is indirect, from Γ to the zone-boundary point k = (0, 1, 0). The least direct gap lies at Γ. Here k is in the reciprocal axes of the conventional cell."], "on_the_method": {"known_error": "On compounds with a large volume per atom in our tests, it missed measured formation enthalpies by 0.06 eV per atom and volumes by 1.7% on average. Its competing phases and elements may have used any of our builds. Put on one zero, their energies agreed within 0.13 meV per atom in nine of ten, but about one magnetic run in fifty ended in another state."}}, "run_times": {"relaxation_and_ground_state": ["The learned potential PET-MAD, first guess at the structure, which DFT may not use (18 atoms): 14 s on 4 vCPUs (Intel Xeon).", "r²SCAN+rVV10 single point, 3 runs (18 atoms): from 23 s (10 k-points) to 61 s (20 k-points, spin-polarised) on 4 vCPUs (Intel Xeon), summing to 2.4 min.", "r²SCAN+rVV10 relaxation, 4 runs (18 atoms): from 11 s (20 k-points, 2 steps) to 46 s (20 k-points, 12 steps) on 16 vCPUs (Intel Xeon), summing to 1.9 min.", "r²SCAN+rVV10 relaxation (18 atoms, 10 k-points, 2 steps): 23 s on 4 vCPUs (Intel Xeon).", "r²SCAN+rVV10 single point with band energies, 2 runs (18 atoms, 20 k-points): 20 s (bands at 25 k-points) and 30 s (bands at 54 k-points) on 16 vCPUs (Intel Xeon).", "r²SCAN+rVV10+SOC single point with band energies, 2 runs (18 atoms, 10 k-points): 26 s (bands at 10 k-points) and 39 s (with a search for the band edges over many further k-points) on 16 vCPUs (Intel Xeon).", "Together these used 73 vCPU-minutes."]}}